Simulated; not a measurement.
{"material": "amorphous Zr₅₀Pt₃₅P₁₅", "family": "amorphous metals", "design": {"base": "Zr", "second": "Pt", "second_percent": 35, "third": "P", "third_percent": 15, "fourth": null, "fourth_percent": 0}, "nominal_atomic_percent": {"P": 15.0, "Pt": 35.0, "Zr": 50.0}, "method": "One cell of this glass, which learned potentials quenched from the melt and DFT then relaxed. One cell's values scatter about the glass's. So fast a quench leaves more disorder than a real glass has, and the composition may really crystallise or unmix. VASP then calculated the cells in r²SCAN at one k-point, without spin. A cell counts as relaxed if no force is over 0.15 eV/Å. For the moduli, our DFT code relaxed the atoms of this cell further, to a tolerance of 0.01 eV/Å, in r²SCAN at one k-point, at VASP's volume and with spin treated as in VASP. No atom moved by more than 0.02 Å. Our DFT code then relaxed the atoms again under each of six strains, at ±1%. A cell gives no moduli if an atom then moves by over 0.15 Å. One k-point is coarse for a metal, so a finer mesh could move the moduli either way. The moduli are Voigt's averages, an upper bound. Neighbours are counted within the mean of their solid-angle shells (but within 0.4 Å of the sum of their covalent radii for a pair of B or P with B, Si, P or Ge), and their means are over the atoms. The mean bond length averages each kind of bond's median. The formation energy is from the elements' crystals and molecules, whose runs had their own cutoff and k-meshes, with no correction.", "check_against_measurements": {"summary": "Against measurements on amorphous metals, this method's mean error, and its root-mean-square error in a change, were: density 3% high and 9% (31 cases); Young's modulus 9% low and 17% (58 cases, and 2 with no value). Over amorphous materials of all sorts, they were 1% high and 2% for 50 bond lengths, and 1% high and 13% for 53 coordination numbers. No formation energy or thermal conductivity was compared. Magnetisations were compared almost only for alloys rich in Fe, Co and Ni. The spins start parallel, so a dilute alloy can keep a moment here and really be no ferromagnet, as Co₄₅Y₅₅ did, with 0.12 T. Moduli for which DFT relaxed the atoms under strain, as here, weren't compared with measurements. In those that were, a learned potential proposed how the atoms shift, which relaxes them less fully, and so gives stiffer values. So this record's method is probably further below measured moduli, on average, than that comparison shows.", "properties": {"density": {"bar": "missed, with an error in a change of 9%, against a bar of 5.5% and 80% for predicting no change", "least_change_taken_as_resolved": "10%"}, "Young's modulus": {"bar": "unchecked", "least_change_taken_as_resolved": "22%"}}}, "atoms_in_the_cell": {"P": 14, "Pt": 34, "Zr": 48}, "density_g_per_cm3": 10.363, "youngs_modulus_gpa": 85.893, "mean_coordination": 11.375, "mean_bond_length_angstrom": 2.984, "formation_energy_ev_per_atom": -1.05, "bulk_modulus_gpa": 136.555, "shear_modulus_gpa": 30.782, "failures": [], "structure_from_the_learned_potential": {"cubic_cell_side_angstrom": 12.243, "positions_angstrom": {"P": [[3.256, 7.994, 1.612], [1.726, 8.783, 10.18], [11.802, 7.105, 0.011], [11.006, 10.05, 0.257], [2.855, 2.847, 7.783], [10.008, 4.029, 10.039], [2.054, 7.718, 6.221], [1.82, 11.886, 0.263], [5.457, 1.782, 6.253], [11.062, 4.607, 1.519], [4.55, 4.927, 4.776], [9.424, 0.18, 11.232], [4.766, 1.175, 10.464], [1.739, 12.074, 9.097]], "Pt": [[7.886, 3.64, 11.351], [0.344, 3.053, 5.096], [0.053, 11.397, 5.372], [11.144, 2.062, 2.542], [5.422, 6.649, 10.122], [9.498, 7.234, 4.854], [0.68, 1.768, 0.122], [0.888, 6.635, 9.311], [7.748, 9.668, 2.037], [3.049, 4.837, 9.508], [5.063, 8.854, 3.226], [8.31, 1.694, 2.527], [6.669, 5.765, 0.214], [8.43, 7.828, 10.168], [11.905, 10.122, 2.792], [6.136, 3.159, 1.261], [8.225, 11.511, 4.279], [7.247, 3.318, 7.12], [2.666, 11.865, 5.54], [11.174, 9.908, 7.622], [4.434, 9.948, 7.612], [10.281, 0.734, 7.657], [6.534, 12.055, 9.389], [8.801, 3.39, 4.718], [3.941, 0.612, 3.253], [3.804, 3.407, 2.747], [10.393, 6.043, 8.744], [2.639, 4.122, 0.123], [6.214, 7.158, 7.445], [7.115, 10.156, 7.033], [5.716, 10.849, 11.98], [7.446, 6.924, 2.713], [11.748, 2.509, 9.476], [12.101, 7.541, 3.92]], "Zr": [[8.513, 10.026, 11.78], [11.791, 7.314, 6.731], [1.174, 9.263, 0.461], [8.423, 4.47, 2.151], [4.832, 4.553, 7.335], [4.837, 5.839, 2.262], [10.252, 9.876, 4.996], [0.8, 4.412, 7.75], [6.197, 9.246, 9.516], [7.661, 5.224, 9.016], [3.041, 2.442, 5.234], [9.081, 10.925, 8.875], [6.429, 12.075, 2.296], [10.131, 8.077, 1.996], [8.824, 7.932, 7.465], [2.265, 2.133, 10.179], [3.078, 6.73, 11.522], [1.049, 0.257, 2.934], [9.88, 11.835, 1.855], [1.899, 5.533, 4.795], [11.9, 11.821, 10.69], [0.226, 4.68, 11.254], [9.481, 5.952, 11.839], [7.322, 8.859, 4.658], [11.156, 8.515, 10.104], [3.814, 1.48, 0.71], [1.647, 10.048, 7.516], [8.454, 1.9, 9.319], [10.021, 3.595, 7.203], [1.201, 3.412, 2.369], [3.432, 7.532, 8.491], [0.719, 1.158, 7.193], [5.098, 11.104, 5.008], [7.676, 0.517, 6.592], [5.84, 8.274, 0.467], [4.075, 0.454, 7.955], [1.139, 6.367, 1.874], [7.32, 5.592, 5.243], [3.72, 10.663, 1.692], [11.0, 4.971, 4.158], [4.471, 7.482, 5.455], [5.138, 3.859, 11.043], [2.052, 9.156, 3.984], [6.162, 2.692, 4.011], [7.084, 1.054, 11.935], [3.383, 10.853, 10.594], [10.236, 2.436, 0.002], [10.4, 1.07, 4.887]]}}, "structure_relaxed_by_dft": {"cubic_cell_side_angstrom": 12.24, "positions_angstrom": {"P": [[3.198, 8.022, 1.626], [1.705, 8.834, 10.124], [11.699, 7.084, 12.194], [10.986, 10.035, 0.19], [2.809, 2.76, 7.716], [9.972, 4.054, 10.072], [2.058, 7.701, 6.216], [1.827, 11.866, 0.256], [5.491, 1.791, 6.311], [11.071, 4.527, 1.489], [4.644, 4.905, 4.802], [9.431, 0.211, 11.219], [4.731, 1.212, 10.466], [1.737, 12.09, 9.093]], "Pt": [[7.843, 3.643, 11.398], [0.312, 3.274, 5.271], [0.101, 11.454, 5.321], [11.244, 2.003, 2.528], [5.459, 6.631, 10.153], [9.498, 7.244, 4.784], [0.698, 1.776, 0.075], [0.837, 6.618, 9.478], [7.698, 9.763, 1.948], [3.059, 4.861, 9.567], [5.08, 8.799, 3.204], [8.44, 1.728, 2.536], [6.528, 5.67, 0.383], [8.343, 7.83, 10.071], [11.969, 10.11, 2.771], [6.199, 2.978, 1.341], [8.301, 11.554, 4.228], [7.306, 3.338, 7.101], [2.732, 11.754, 5.634], [11.167, 9.933, 7.613], [4.364, 9.891, 7.501], [10.259, 0.72, 7.682], [6.499, 12.024, 9.413], [8.842, 3.416, 4.73], [3.856, 0.548, 3.259], [3.84, 3.383, 2.796], [10.404, 6.058, 8.713], [2.655, 4.171, 0.185], [6.276, 7.168, 7.53], [7.077, 10.117, 6.993], [5.734, 10.822, 11.988], [7.468, 6.96, 2.684], [11.723, 2.521, 9.482], [12.124, 7.55, 3.946]], "Zr": [[8.513, 10.026, 11.698], [11.803, 7.301, 6.715], [1.154, 9.261, 0.415], [8.417, 4.482, 2.182], [4.795, 4.456, 7.351], [4.646, 5.901, 2.334], [10.327, 9.888, 4.994], [0.846, 4.44, 7.866], [6.092, 9.263, 9.463], [7.675, 5.176, 9.019], [3.048, 2.397, 5.197], [9.011, 10.901, 8.823], [6.452, 12.221, 2.327], [10.059, 8.141, 2.019], [8.857, 7.899, 7.382], [2.274, 2.167, 10.132], [3.101, 6.78, 11.54], [1.054, 0.215, 2.841], [9.918, 11.778, 1.865], [1.956, 5.517, 4.758], [11.906, 11.836, 10.671], [0.191, 4.621, 11.293], [9.284, 6.071, 11.832], [7.371, 8.906, 4.595], [11.113, 8.548, 10.047], [3.771, 1.466, 0.724], [1.635, 10.036, 7.539], [8.411, 1.909, 9.299], [10.1, 3.604, 7.198], [1.245, 3.448, 2.377], [3.411, 7.47, 8.513], [0.685, 1.174, 7.191], [5.111, 11.085, 4.939], [7.688, 0.465, 6.535], [5.897, 8.231, 0.411], [4.115, 0.408, 7.946], [1.072, 6.39, 1.83], [7.281, 5.616, 5.232], [3.761, 10.617, 1.61], [10.999, 5.018, 4.052], [4.519, 7.467, 5.521], [5.08, 3.855, 11.203], [2.122, 9.139, 3.992], [6.229, 2.704, 4.096], [7.066, 0.989, 11.911], [3.398, 10.866, 10.614], [10.19, 2.444, 0.021], [10.472, 1.112, 4.892]]}}, "run_times": ["tight r²SCAN relaxation in our DFT code, 6 runs (96 to 104 atoms): 47 to 149 s each on 16 vCPUs (AMD EPYC, Intel Xeon).", "r²SCAN relaxations in our DFT code at a strain of each sign, 21 runs (96 to 104 atoms): 82 to 312 s each on 16 vCPUs (AMD EPYC, Intel Xeon)."]}